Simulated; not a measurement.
{"formula": "Na2CaHfO4", "space_group": "P2/m", "property": "refractive index and optical absorption", "method": {"name": "r²SCAN by independent particles, moved to HSE06's gap, without excitons, local fields, phonons or spin–orbit coupling", "program": "dft", "known_error": "In our tests on 54 crystals with direct gaps over 1.2 eV, it missed the refractive index measured below the gap by 3% on average, while Abbe numbers were about a quarter too high, and absorption near the edge was often only half the measured."}, "notes": ["The remaining notes are on the crystal's structure and ground state.", "The gap in r²SCAN is typically 20 to 30% too narrow, by our tests."], "structure": {"cell": {"a": 5.774, "b": 3.257, "c": 5.772, "beta": 109.57}, "sites": [["Na", "1a", 0, 0, 0], ["Na", "1e", 0.5, 0.5, 0], ["Ca", "1f", 0, 0.5, 0.5], ["Hf", "1g", 0.5, 0, 0.5], ["O", "2m", 0.2709, 0, 0.7089], ["O", "2n", 0.286, 0.5, 0.2909]], "relaxed_in": "r²SCAN", "starting_structure": "a calculated one from the Alexandria database"}, "values": {"refractive_index_at_long_wavelengths": 1.81, "electronic_permittivity": 3.27, "refractive_index_at_589_nm": 1.84, "refractive_index_at_589_nm_by_polarisation": {"at 38° from c": 1.77, "along b": 1.85, "at 18° from a": 1.89}, "birefringence_at_long_wavelengths": 0.107, "birefringence_at_589_nm": 0.115, "abbe_number": 42, "onset_of_direct_absorption_at_1_per_μm_eV": 5.68, "onset_above_band_gap_eV": 0.34, "onset_of_direct_absorption_at_10_per_μm_eV": 6.49, "direct_absorption_at_589_nm_per_μm": 0, "efficiency_of_an_ideal_solar_cell_0.5_μm_thick_by_direct_absorption_percent": 0.0}, "ground_state": {"method": "r²SCAN", "program": "dft", "energy_above_hull_meV_per_atom": 38, "magnetic_order": "none"}, "notes_on_the_results": {"notes": ["Every transition is moved up by 1.07 eV, which makes the least direct gap 5.34 eV, as in HSE06. That is also its band gap.", "The transition across r²SCAN's least direct gap, at Γ, is weak: its Kane energy 2|p|²/m is 0.13 eV, as a mean over polarisations. The first transition at that point whose mean Kane energy is 1 eV or more lies 0.54 eV higher.", "Direct absorption that is under 1 per μm, but can still matter in a thick piece, begins at the least direct gap of 5.34 eV.", "Some polarisation reaches 1 per μm at 5.60 eV, and at 6.10 eV all of them do, a spread of 0.50 eV. The first polarisation lies along b and the last along c, 90° apart.", "Up to 12 eV, the mean ε₂, smoothed by 0.1 eV, has peaks of 4.5 at 7.7 eV and 4.3 at 9.9 eV.", "The onsets share the error of HSE06's gap. In our tests on crystals other than halides to which it gave 4 to 6 eV, HSE06 missed 14 measured band gaps by 0.4 eV on average, nearly always too narrow, and 28 edges of absorption by as much, either way."]}, "run_times": {"this_property": ["HSE06 single point with band energies (8 atoms, 54 k-points, bands at 7 k-points): 13 s on 16 vCPUs (Intel Xeon).", "r²SCAN single point with independent-particle optics (8 atoms, 144 k-points, 72-point k-mesh for the optics, 73 bands, k·p interpolation between the k-points): 49 s on 4 vCPUs (Intel Xeon).", "r²SCAN single point with independent-particle optics (8 atoms, 144 k-points, 1 k-point for the optics, 25 empty bands): 16 s on 4 vCPUs (Intel Xeon).", "Together these used 7.8 vCPU-minutes."]}}